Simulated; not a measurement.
{"formula": "LaIrSb", "space_group": "Pnma", "property": "Bader charges", "method": {"name": "r²SCAN, with Bader's analysis of the density", "program": "our DFT code", "known_error": "In our tests on over 100 crystals, our DFT code's and VASP's mean charges of an element differed by 0.01 e in the median, and by about 0.3 e at most, in perchlorates, where our DFT code's match a calculation with all the electrons."}, "notes": ["A Bader charge is not an oxidation state: in a salt it's usually smaller, and in an alloy it also counts how the atoms share the space.", "Our own script averages the atoms' charges, and gives any maximum of the density on a bond between two like atoms of a non-metal or metalloid to those atoms.", "Electrons between the atoms, as in an electride, count as an atom's unless the density has a maximum there.", "The values leave out spin–orbit coupling."], "caution": "The crystal's structure or ground state is in some doubt; see the notes after the results.", "structure": {"cell": {"a": 7.572, "b": 4.639, "c": 7.98}, "sites": [["La", "4c", 0.0185, 0.25, 0.1911], ["Ir", "4c", 0.2995, 0.25, 0.9078], ["Sb", "4c", 0.1737, 0.25, 0.5857]], "relaxed_in": "r²SCAN", "starting_structure": "a calculated one from the Materials Project"}, "values": {"mean_charges_e": {"La": 1.51, "Ir": -1.37, "Sb": -0.14}, "mean_basin_volumes_Å3": {"La": 21.3, "Ir": 25.6, "Sb": 23.2}}, "ground_state": {"method": "r²SCAN", "program": "our DFT code", "energy_above_hull_meV_per_atom": 42, "magnetic_order": "none"}, "notes_on_the_results": {"notes": ["The remaining notes are on the crystal's structure and ground state.", "Learned potentials relaxed some other structures of this formula and put them higher, and DFT didn't calculate them, so one may still be lower."]}, "run_times": {"this_property": ["Our DFT code, r²SCAN single point with Bader charges (12 atoms, 320 k-points): 19 s on 16 vCPUs (AMD EPYC)."]}}